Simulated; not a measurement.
{"formula": "Na(H2)(SH)", "space_group": "Pmc2_1", "property": "relaxed structure and formation energy", "method": {"name": "r²SCAN+rVV10", "program": "dft", "known_error": "On layered crystals in our tests, it missed measured formation enthalpies by 0.08 eV per atom and volumes by 1.9% on average. Its competing phases and elements may have used any of our builds. Put on one zero, their energies agreed within 0.13 meV per atom in nine of ten, but about one magnetic run in fifty ended in another state."}, "notes": ["The hull is built from a list of measured and predicted phases of these elements, in the same method. Most of those were relaxed by a learned potential and then loosely by DFT, which in a few left the potential's cell as it was.", "The formation energy leaves out zero-point energy, which matters with so much hydrogen.", "A label such as H1 counts that element's sites, in the structure's order.", "The formation energy is relative to bcc Na, H₂ molecules and orthorhombic S₈.", "Our list of phases has no other structure of this formula, so none was compared.", "The gap in r²SCAN+rVV10 is typically 20 to 30% too narrow, by our tests."], "values": {"formation_energy_eV_per_atom": -0.445, "energy_above_hull_meV_per_atom": 49, "cohesive_energy_eV_per_atom": 2.69, "band_gap_eV": 3.83, "gap_is_direct": false, "least_direct_gap_eV": 3.88, "density_g_per_cm3": 1.03, "volume_Å3_per_atom": 18.76, "magnetic_order": "none", "dimensions_of_bonding": 2, "is_polar": true, "nearest_neighbours_Å": {"H–H": 0.75, "H–S": 1.35, "Na–S": 2.84}, "neighbours": {"Na": "4 S (2 at 2.84 and 2 at 2.85 Å) [NaS₄ square]", "H1": "1 S at 1.35 Å, facing 1 S at 2.82 Å (S–H···S 159°)", "H2": "1 H at 0.75 Å", "H3": "1 H at 0.75 Å", "S": "1 H at 1.35 Å and 4 Na (2 at 2.84 and 2 at 2.85 Å)"}, "lowest_mixture_of_other_formulas": [{"formula": "NaSH", "space_group": "P2_1/m", "share_of_atoms": 0.6, "formation_energy_eV_per_atom": -0.82, "structure_is_from": "the Materials Project"}, {"formula": "H2", "space_group": "I4/mmm", "share_of_atoms": 0.4, "formation_energy_eV_per_atom": -0.004, "structure_is_from": "the Materials Project"}], "energy_above_that_mixture_meV_per_atom": 49}, "structure": {"cell": {"a": 4.022, "b": 11.619, "c": 4.015}, "sites": [["Na", "2a", 0, 0.1637, 0], ["H", "2b", 0.5, 0.0422, 0.4149], ["H", "2b", 0.5, 0.3679, 0.0762], ["H", "2b", 0.5, 0.4143, 0.9477], ["S", "2b", 0.5, 0.1543, 0.5016]], "relaxed_in": "r²SCAN+rVV10", "before_relaxation": {"source": "a calculated one from the Alexandria database", "space_group": "Pmc2_1", "cell": {"a": 4.013, "b": 10.933, "c": 4.053}, "sites": [["Na", "2a", 0, 0.1787, 0], ["H", "2b", 0.5, 0.047, 0.4382], ["H", "2b", 0.5, 0.3828, 0.0921], ["H", "2b", 0.5, 0.4365, 0.9754], ["S", "2b", 0.5, 0.1687, 0.5025]]}}, "notes_on_the_results": {"notes": ["DFT reaches this structure both by itself and after a learned potential has taken the relaxation's first steps. No distortion of lower symmetry was looked for, except any that an order of spins or orbitals brings, so the crystal may be unstable against one.", "Through its 4 S, Na shares edges with 4 Na, and corners with 4 Na (Na–S–Na 176°).", "The strongest bonds, judged by their lengths, form layers and separate H₂ groups, and the shortest contact between those is H–H at 2.23 Å. That joins two of one kind of part, and not parts of different kinds.", "No moments survive from a start with parallel spins.", "The band gap is indirect, from the zone-boundary point k = (0.5, 0.5, 0) to Γ. The least direct gap lies at Γ. Here k is in the reciprocal axes of the conventional cell."]}, "run_times": {"relaxation_and_ground_state": ["The learned potential PET-MAD, first guess at the structure, which DFT may not use (10 atoms): 15 s on 4 vCPUs (AMD EPYC).", "r²SCAN+rVV10 single point, 2 runs (10 atoms, spin-polarised): 14 s (60 k-points) and 15 s (50 k-points) on 4 vCPUs (Intel Xeon).", "r²SCAN+rVV10 relaxation, 3 runs (10 atoms): from 10 s (32 k-points, 4 steps) to 27 s (50 k-points, 10 steps) on 4 vCPUs (Intel Xeon), summing to 57 s.", "r²SCAN+rVV10 relaxation (10 atoms, 196 k-points, 2 steps): 9 s on 16 vCPUs (Intel Xeon).", "r²SCAN+rVV10 single point with band energies (10 atoms, 50 k-points, bands at 91 k-points): 4 s on 16 vCPUs (Intel Xeon).", "r²SCAN+rVV10 single point with band energies, 2 runs (10 atoms, 50 k-points): 9 s (bands at 6 k-points) and 12 s (bands at 26 k-points) on 4 vCPUs (Intel Xeon).", "Together these used 12 vCPU-minutes."]}}